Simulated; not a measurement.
{"formula": "CuAl8", "space_group": "I4/mmm", "property": "relaxed structure and formation energy", "method": {"name": "r²SCAN", "program": "dft", "known_error": "On alloys and other crystals with few anions or none in our tests, it missed measured formation enthalpies by 0.05 eV per atom and volumes by 1.5% on average. Its competing phases and elements may have used any of our builds. Put on one zero, their energies agreed within 0.13 meV per atom in nine of ten, but about one magnetic run in fifty ended in another state."}, "notes": ["A learned potential took the relaxation's first steps, and DFT finished it. No distortion of lower symmetry was looked for, except any that an order of spins or orbitals brings, so the crystal may be unstable against one.", "The hull is built from a list of measured and predicted phases of these elements, in the same method. Most of those were relaxed by a learned potential and then loosely by DFT, which in a few left the potential's cell as it was.", "In our tests the cohesive energies of 22 transition metals missed by 0.4 eV per atom on average, and a compound carries its elements' errors in proportion.", "The states at the Fermi level are averaged over about 0.1 eV.", "A label such as Al1 counts that element's sites, in the structure's order.", "The formation energy is relative to fcc Cu and fcc Al.", "Our list of phases has no other structure of this formula, so none was compared."], "structure": {"cell": {"a": 8.388, "c": 3.928}, "sites": [["Cu", "2a", 0, 0, 0], ["Al", "8h", 0.3377, 0.3377, 0], ["Al", "8i", 0.3289, 0, 0]], "relaxed_in": "r²SCAN", "before_relaxation": {"source": "a calculated one from the Alexandria database", "space_group": "I4/mmm", "cell": {"a": 8.49, "c": 3.949}, "sites": [["Cu", "2a", 0, 0, 0], ["Al", "8h", 0.3377, 0.3377, 0], ["Al", "8i", 0.3294, 0, 0]]}}, "values": {"formation_energy_eV_per_atom": -0.016, "energy_above_hull_meV_per_atom": 54, "cohesive_energy_eV_per_atom": 3.64, "band_gap_eV": 0.0, "states_at_fermi_level_per_eV_per_atom": 0.34, "unenhanced_sommerfeld_coefficient_mJ_per_K2_per_mol_of_atoms": 0.8, "density_g_per_cm3": 3.36, "volume_Å3_per_atom": 15.36, "magnetic_order": "none", "dimensions_of_bonding": 3, "is_polar": false, "nearest_neighbours_Å": {"Al–Al": 2.72, "Cu–Al": 2.75}, "neighbours": {"Cu": "12 Al (8 at 2.75 and 4 at 2.76 Å) [cuboctahedron]", "Al1": "10 Al at 2.72 to 2.86 Å and 2 Cu at 2.75 Å [cuboctahedron]", "Al2": "1 Cu at 2.76 Å and 11 Al at 2.77 to 2.87 Å [cuboctahedron]"}, "shortest_distances_of_other_pairs_Å": {"Cu–Cu": 3.93}, "lowest_mixture_of_other_formulas": [{"formula": "Al", "share_of_atoms": 0.667}, {"formula": "CuAl2", "space_group": "Fm-3m", "share_of_atoms": 0.333, "formation_energy_eV_per_atom": -0.211, "structure_is_from": "the Materials Project"}], "energy_above_that_mixture_meV_per_atom": 54}, "notes_on_the_results": {"notes": ["No moments survive from a start with parallel spins."]}, "run_times": {"relaxation_and_ground_state": ["The learned potential PET-MAD, first guess at the structure, which DFT may not use (9 atoms): 11 s on 4 vCPUs (AMD EPYC).", "r²SCAN single point, 4 runs (9 atoms): from 5 s (81 k-points, spin-polarised) to 8 s (648 k-points) on 4 vCPUs (Intel Xeon), summing to 25 s.", "r²SCAN relaxation (9 atoms, 320 k-points, 6 steps): 10 s on 4 vCPUs (Intel Xeon 6975P-C).", "r²SCAN single point with band energies (9 atoms, 320 k-points, bands at 159 k-points): 12 s on 4 vCPUs (Intel Xeon 6975P-C).", "Together these used 3.9 vCPU-minutes."]}}